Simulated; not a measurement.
{"formula": "Nb5Te", "space_group": "Cmmm", "property": "Bader charges", "method": {"name": "r²SCAN, with Bader's analysis of the density", "program": "our DFT code", "known_error": "In our tests on over 100 crystals, our DFT code's and VASP's mean charges of an element differed by 0.01 e in the median, and by about 0.3 e at most, in perchlorates, where our DFT code's match a calculation with all the electrons."}, "notes": ["Sites are numbered by element in the order of the structure's list, and are given only where an element's atoms differ by 0.05 e or more.", "A Bader charge is not an oxidation state: in a salt it's usually smaller, and in an alloy it also counts how the atoms share the space.", "Our own script averages the atoms' charges, and gives any maximum of the density on a bond between two like atoms of a non-metal or metalloid to those atoms.", "Electrons between the atoms, as in an electride, count as an atom's unless the density has a maximum there.", "The values leave out spin–orbit coupling."], "values": {"mean_charges_e": {"Nb": 0.22, "Te": -1.08}, "charges_of_unlike_sites_e": {"Nb1": 0.31, "Nb2": 0.21, "Nb3": 0.17}, "mean_basin_volumes_Å3": {"Nb": 17.4, "Te": 23.9}}, "structure": {"cell": {"a": 4.589, "b": 13.768, "c": 3.513}, "sites": [["Nb", "2a", 0, 0, 0], ["Nb", "4i", 0, 0.3278, 0], ["Nb", "4j", 0, 0.1638, 0.5], ["Te", "2c", 0.5, 0, 0.5]], "relaxed_in": "r²SCAN", "starting_structure": "a calculated one from the Alexandria database"}, "ground_state": {"method": "r²SCAN", "program": "our DFT code", "energy_above_hull_meV_per_atom": 75, "magnetic_order": "none"}, "run_times": {"this_property": ["Our DFT code, r²SCAN single point with Bader charges (6 atoms, 756 k-points): 24 s on 4 vCPUs (AMD EPYC)."]}}